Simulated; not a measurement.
{"formula": "AuSn", "space_group": "Fm-3m", "property": "Mössbauer parameters", "of": {"nucleus": "197Au"}, "method": {"name": "r²SCAN", "program": "dft", "known_error": "In our tests on ten salts, and no alloy, its splittings missed the measured ones by 0.4 mm/s on average, and by as much where they were small."}, "notes": ["The parameters are for atoms at rest. They are calculated with harder PAW data than usual. Velocities are for the γ ray of 77.3 keV.", "The line was fitted to shifts from −1.47 to +2.45 mm/s, so one outside that range may be further off.", "The values leave out spin–orbit coupling."], "values": {"sites": {"Au": {"isomer_shift_mm_per_s": null, "quadrupole_splitting_mm_per_s": 0}}}, "structure": {"cell": {"a": 5.693}, "sites": [["Au", "4a", 0, 0, 0], ["Sn", "4b", 0.5, 0.5, 0.5]], "relaxed_in": "r²SCAN", "starting_structure": "a calculated one from the Alexandria database"}, "ground_state": {"method": "r²SCAN", "program": "dft", "energy_above_hull_meV_per_atom": 43, "magnetic_order": "none"}, "notes_on_the_results": {"notes": ["At Au the isomer shift comes out as +5.24 mm/s.", "By Löwdin's projections, Au's d orbitals hold 9.62 electrons. These counts move charge from anions to cations, so they compare only between sites with like neighbours, and to about 0.03 electron.", "The isomer shift is against a source in Pt, from the density at the nucleus by a straight line that is fitted to the measured shifts of 12 sites. It misses those by nearly a fifth of their range, so the shift isn't given as a value.", "The remaining notes are on the crystal's structure and ground state.", "The crystal's relaxation began in space group P2_12_12_1 with 16 atoms in the primitive cell, and ended within 0.03 Å of the higher symmetry of space group Fm-3m.", "The crystal lies 43 meV per atom above another structure of this formula, a measured one (COD 1510301) in space group P6_3/mmc."]}, "run_times": {"this_property": ["r²SCAN single point with electric field gradients, 2 runs (2 atoms, 800 eV cutoff): 18 s (20×20×20 k-mesh) and 37 s (28×28×28 k-mesh) on 4 vCPUs (AMD EPYC).", "r²SCAN single point (2 atoms, 17×17×17 k-mesh): 5 s on 4 vCPUs (AMD EPYC).", "Together these used 4.0 vCPU-minutes."]}}